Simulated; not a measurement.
{"series": "Co(CH2CHCH)*, on the clean faces of conductors", "what_changes": "the face", "about": "These values are gathered from the members' own records, and the series may have further members that aren't given here. A pair of members is compared in the methods that have both. The methods disagree on it if two put it in opposite orders, each by more than any stated margin, and it's otherwise too close to tell if one is within that margin. Signs are counted likewise. A percentage is null where the mean size is within the margin. Agreement between methods doesn't show that they're right.", "quantities": [{"quantity": "the energy of Co(solid) + 3 CH4(g) → Co(CH2CHCH)* + 4 H2(g), in eV", "methods_and_checks": ["Plane-wave PAW DFT. rev-vdW-DF2 made the structures and vibrations, from starts that learned potentials proposed, and r²SCAN+rVV10, optB88-vdW and RPBE are single points on those structures. optB88-vdW is close kin to rev-vdW-DF2, so their agreement shows little, and RPBE has no dispersion, so it binds large fragments too weakly. A star marks what is adsorbed. Each fragment is alone in its cell on a clean face, where a film that grows is crowded and rough. Energies are electronic, with no zero-point energy unless they say so. Against 9 binding energies of H, O and small molecules on Ru, Rh and Ir, derived from measurements, the mean absolute error was 0.33 eV (29% of the mean size) in rev-vdW-DF2, 0.49 (43%) in r²SCAN+rVV10, 0.33 (29%) in optB88-vdW and 0.29 (25%) in RPBE. In rev-vdW-DF2, all of them were too strong. RPBE's error is mostly that of NH₃ and two alkanes, which it binds too weakly or not at all. In rev-vdW-DF2, 7 differences between them of over 0.2 eV (0.61 on average) were 25% off, and 100% had the right sign. So rev-vdW-DF2 missed our pass mark (0.2 eV and 25%, with differences under 50% off and 85% right in sign). Trends between faces are barely tested. No measured case had a halogen, a precursor or a large ligand, or was on Mo or a compound. In all 26 whole reactions that were checked against tabulated enthalpies (of metal halides, carbonyls and RuO₄), all four methods put the way from the gaseous precursor to the film too far uphill, by a mean 1.6 to 1.9 eV a molecule (47% to 57% of the mean size). Their spread doesn't show this error, and how it's shared among the steps is unknown."], "members": [{"member": "Co(0001)", "rev-vdW-DF2": 3.52, "r²SCAN+rVV10": 3.66, "optB88-vdW": 3.62, "RPBE": 4.85}, {"member": "CoAl(110)", "note": "It has a moment, but r²SCAN+rVV10 would make the whole slab a magnet. So that method ran without spin, and its energy includes rev-vdW-DF2's change with spin, of -0.24 eV. The solid metal has r²SCAN+rVV10's own change with spin, which is larger than rev-vdW-DF2's. So no energy against it is given in that method where the surface takes rev-vdW-DF2's.", "rev-vdW-DF2": 3.65, "optB88-vdW": 3.69, "RPBE": 4.52}, {"member": "CoSi(100)", "rev-vdW-DF2": 3.09, "r²SCAN+rVV10": 3.6, "optB88-vdW": 3.08, "RPBE": 4.02}, {"member": "CoSi₂(110)", "note": "In DFT 1 of its 6 starts didn't stay whole, and the lowest of those became Co* + CH2CHCH*, so this minimum may be a high and short-lived one, whose energy is no guide to how strongly the face binds it.", "rev-vdW-DF2": 1.79, "r²SCAN+rVV10": 2.13, "optB88-vdW": 1.89, "RPBE": 2.82}, {"member": "CoSi₂(111)", "rev-vdW-DF2": 2.47, "r²SCAN+rVV10": 2.85, "optB88-vdW": 2.52, "RPBE": 3.29}], "agreement": {"margin": 0.05, "all methods but RPBE": {"on_each_member's_sign": {"agree": 5, "disagree": 0}, "on_each_pair's_order": {"agree": 10, "disagree": 0}}, "all methods": {"on_each_member's_sign": {"agree": 5, "disagree": 0}, "on_each_pair's_order": {"agree": 9, "disagree": 1}}, "optB88-vdW against rev-vdW-DF2": {"on_each_member's_sign": {"agree": 5, "disagree": 0}, "on_each_pair's_order": {"agree": 10, "disagree": 0}, "mean_difference": 0.056, "mean_absolute_difference_as_percent_of_the_mean_size": 2.1, "mean_absolute_difference_in_changes_between_members_as_percent_of_their_mean_size": 5.9}, "r²SCAN+rVV10 against rev-vdW-DF2": {"on_each_member's_sign": {"agree": 4, "disagree": 0}, "on_each_pair's_order": {"agree": 6, "disagree": 0}, "mean_difference": 0.343, "mean_absolute_difference_as_percent_of_the_mean_size": 12.6, "mean_absolute_difference_in_changes_between_members_as_percent_of_their_mean_size": 19.8}, "RPBE against rev-vdW-DF2": {"on_each_member's_sign": {"agree": 5, "disagree": 0}, "on_each_pair's_order": {"agree": 9, "disagree": 1}, "mean_difference": 0.996, "mean_absolute_difference_as_percent_of_the_mean_size": 34.3, "mean_absolute_difference_in_changes_between_members_as_percent_of_their_mean_size": 24.7}}}]}